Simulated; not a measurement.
{"formula": "KPuSiSe4", "space_group": "P-1", "property": "relaxed structure and formation energy", "method": {"name": "r²SCAN+rVV10", "program": "dft", "known_error": "On compounds of Pa to Cm in our tests, with or without rVV10, it missed over 50 measured formation enthalpies by 0.07 to 0.08 eV per atom and 147 volumes by 2.2% on average."}, "notes": ["A learned potential took the relaxation's first steps, and DFT finished it. No distortion of lower symmetry was looked for, except any that an order of spins or orbitals brings, so the crystal may be unstable against one.", "The values with spin–orbit coupling rest on a further run, with no atom moved and the spins started along c. All the others leave it out. With Pa to Cm we haven't tested the coupling's effect on the formation energy against measurement, and it can differ much between functionals and between programs.", "The hull is built from a list of measured and predicted phases of these elements, in the same method. Most of those were relaxed by a learned potential and then loosely by DFT, which in a few left the potential's cell as it was.", "In our tests the cohesive energies of Th to Cm missed by up to 1 eV per atom.", "The density takes Pu's mass number as 244.", "A label such as Se1 counts that element's sites, in the structure's order.", "Our list of phases has no other structure of this formula, so none was compared.", "A partly filled 5f shell has several states in r²SCAN, and a calculation can end in one that is up to 0.1 eV per atom above the lowest, with another gap and another ranking of the magnetic orders. An order of the 5f electrons can distort a crystal far more here than it really does: in our tests it strained a cubic one by 3.5%.", "The moments on plutonium are the spins alone, without the orbital moment, which opposes the spin and is usually as large or larger. The real moments on plutonium, and their order, may be quite different, or they may vanish. With five 5f electrons plutonium's real moment is about 1 μB at most, and with six it is zero, so a larger spin here doesn't mean a larger real moment.", "Plutonium has no stable isotope, so this crystal is radioactive.", "With spin–orbit coupling a gap in r²SCAN+rVV10 is usually too narrow, so it needn't be nearer the real one than the gap without.", "r²SCAN+rVV10 can choose the wrong magnetic order, or give one to a crystal that really has none."], "caution": "Some of these results are doubtful; see the notes after them.", "structure": {"cell": {"a": 6.753, "b": 6.926, "c": 8.836, "alpha": 89.48, "beta": 72.14, "gamma": 84.95}, "sites": [["K", "2i", 0.2411, 0.2508, 0.0614], ["Pu", "2i", 0.2659, 0.2902, 0.5524], ["Si", "2i", 0.2813, 0.7504, 0.3167], ["Se", "2i", 0.0784, 0.7696, 0.157], ["Se", "2i", 0.0883, 0.7286, 0.5767], ["Se", "2i", 0.4823, 0.514, 0.7387], ["Se", "2i", 0.4903, 0.9956, 0.2878]], "relaxed_in": "r²SCAN+rVV10", "before_relaxation": {"source": "a calculated one from the Alexandria database", "space_group": "P2_1/m", "cell": {"a": 6.768, "b": 6.904, "c": 9.155, "beta": 107.78}, "sites": [["K", "2e", 0.2444, 0.25, 0.4382], ["Pu", "2e", 0.2681, 0.25, 0.9464], ["Si", "2e", 0.7186, 0.25, 0.8237], ["Se", "2e", 0.9128, 0.25, 0.6609], ["Se", "2e", 0.916, 0.25, 0.075], ["Se", "4f", 0.4933, 0.5068, 0.7826]]}}, "values": {"formation_energy_eV_per_atom": -1.321, "energy_above_hull_meV_per_atom": 0, "cohesive_energy_eV_per_atom": 4.21, "band_gap_eV": 0.76, "gap_is_direct": true, "least_direct_gap_eV": 0.76, "density_g_per_cm3": 5.32, "volume_Å3_per_atom": 27.98, "magnetic_order": "ferromagnetic", "kind_of_order_is_decided_in_this_method": false, "net_moment_μB_per_formula_unit": 5.0, "formation_energy_with_spin_orbit_eV_per_atom": -1.304, "band_gap_with_spin_orbit_eV": 0.61, "dimensions_of_bonding": 3, "is_polar": false, "nearest_neighbours_Å": {"Si–Se": 2.24, "Pu–Se": 2.94, "K–Se": 3.28}, "neighbours": {"K": "8 Se at 3.28 to 3.69 Å [1 more Se at 4.39 Å]", "Pu": "7 Se at 2.94 to 3.15 Å", "Si": "4 Se (1 at 2.24, 2 at 2.27 and 1 at 2.28 Å) [SiSe₄ tetrahedron, angles 102 to 114°]", "Se1": "1 Si at 2.24 Å, 1 Pu at 2.94 Å and 3 K (1 at 3.32, 1 at 3.61 and 1 at 3.69 Å)", "Se2": "1 Si at 2.28 Å, 2 Pu at 2.96 and 3.15 Å and 1 K at 3.28 Å", "Se3 and Se4": "1 Si at 2.27 Å, 2 Pu at 3.00 to 3.07 Å and 2 K at 3.38 to 3.45 Å"}, "shortest_distances_of_other_pairs_Å": {"Pu–Si": 3.55, "K–Si": 3.87}, "lowest_mixture_of_other_formulas": [{"formula": "K2Si2Se5", "space_group": "P2_1/c", "share_of_atoms": 0.643, "formation_energy_eV_per_atom": -0.95, "structure_is_by_analogy": true}, {"formula": "Pu2Se3", "space_group": "Pnma", "share_of_atoms": 0.357, "formation_energy_eV_per_atom": -1.929, "structure_is_from": "the Materials Project"}], "energy_above_that_mixture_meV_per_atom": -22}, "notes_on_the_results": {"notes": ["The crystal's relaxation began in space group P2_1/m with 14 atoms in the primitive cell, and didn't keep that symmetry.", "Through its 7 Se, Pu shares edges with 3 Pu and 3 Si, and a corner with 1 Si. Through its 4 Se, Si shares edges with 3 Pu, and a corner with 1 Pu. That count leaves out K.", "The formation energy is relative to bcc K, distorted δ-Pu (not its usual form, antiferromagnetic in r²SCAN+rVV10, unlike the real metal), diamond Si and trigonal Se.", "The magnetic order is undecided, since an order that lay near or below parallel spins in rougher runs has no final run on this structure.", "The band gap is direct, at Γ. Both edges of the gap belong to the majority spin. The valence bands are as high at a point near k = (0.26, −0.02, 0.24), to within 0.01 eV. r²SCAN puts the filled 5f levels of plutonium too high and the empty ones too low, so the real gap may be much wider than r²SCAN's. Here k is in the reciprocal axes of the conventional cell."]}, "run_times": {"relaxation_and_ground_state": ["The learned potential PET-OMat, first guess at the structure, which DFT may not use (14 atoms): 4 s on 4 vCPUs (AMD EPYC).", "r²SCAN+rVV10 single point (14 atoms, 24 k-points, spin-polarised): 99 s on 4 vCPUs (Intel Xeon).", "r²SCAN+rVV10 single point, 24 runs (spin-polarised): from 28 s (14 atoms, 60 k-points, light settings) to 23 min (28 atoms, 60 k-points) on 16 vCPUs, summing to 89 min.", "r²SCAN+rVV10 relaxation, 2 runs (spin-polarised): 4.0 min (14 atoms, 54 k-points, 8 steps) and 30 min (28 atoms, 30 k-points, 14 steps) on 16 vCPUs (Intel Xeon).", "r²SCAN+rVV10 single point with band energies, 3 runs (14 atoms, spin-polarised): from 1.7 min (45 k-points, bands at 18 k-points) to 7.2 min (120 k-points, bands at 196 k-points) on 16 vCPUs (Intel Xeon), summing to 12 min.", "r²SCAN+rVV10+SOC single point with band energies, 2 runs (14 atoms, 45 k-points): 9.4 min (bands at 18 k-points) and 41 min (with a search for the band edges over many further k-points) on 16 vCPUs (Intel Xeon).", "Together these used 50 vCPU-hours."]}}